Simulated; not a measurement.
{"formula": "Tm2In", "space_group": "P6_3/mmc", "property": "plasma frequency and Fermi velocity", "method": {"name": "r²SCAN", "program": "Our DFT code and BoltzTraP2 26.3.1", "known_error": "In our tests on 28 metals, its plasma frequencies missed the measured ones by 13% in the median and were mostly too high, most of all in the magnets Fe and FeSn, at 1.7 and 2.6 times the measured."}, "notes": ["BoltzTraP2 interpolated the bands from 288 irreducible k-points. The sums over the Fermi surface are at 300 K, without spin–orbit coupling. The plasma frequency is Drude's, unscreened. All electrons are taken to have one mean free path λ, which isn't calculated. Correlations that make electrons heavier are left out.", "These are the figures of the magnetic order that is given, and can change much with that order.", "The remaining notes are on the crystal's structure and ground state.", "Tm is calculated as trivalent, with its 4f electrons held in the core, so their moment and levels are left out. Its PAW file is pslibrary's, regenerated with an added f projector that was set by agreement with VASP."], "caution": "The crystal's structure or ground state is in some doubt; see the notes after the results.", "values": {"plasma_frequency_eV": 3.21, "rms_fermi_velocity_1e5_m_per_s": 3.23, "resistivity_times_mean_free_path_1e-16_ohm_m2": 17.4, "lowest_plasma_frequency_eV": 2.83, "highest_plasma_frequency_eV": 3.86, "resistivity_times_mean_free_path_along_best_axis_1e-16_ohm_m2": 11.9, "resistivity_times_mean_free_path_along_worst_axis_1e-16_ohm_m2": 22.6, "spin_polarisation_of_current_percent": 20}, "structure": {"cell": {"a": 5.282, "c": 6.619}, "sites": [["Tm", "2a", 0, 0, 0], ["Tm", "2c", "1/3", "2/3", 0.25], ["In", "2d", "1/3", "2/3", 0.75]], "relaxed_in": "r²SCAN", "starting_structure": "a measured one from the Crystallography Open Database"}, "ground_state": {"method": "r²SCAN", "program": "our DFT code", "energy_above_hull_meV_per_atom": 0, "magnetic_order_without_4f_moments": "ferromagnetic", "kind_of_order_is_decided_in_this_method": false}, "notes_on_the_results": {"notes": ["The plasma frequency is 2.83 eV in the ab plane and 3.86 along c, with a root mean square of 3.21.", "The resistivity times λ is 22.6 × 10⁻¹⁶ Ω m² in the ab plane and 11.9 along c, with a harmonic mean of 17.4.", "The mean plasma frequency is 2.49 eV for the majority spin and 2.03 eV for the minority spin, which add in squares. In these sums the two spins have 0.76 and 0.25 states per eV and atom, with root-mean-square velocities of 2.88 and 4.11 × 10⁵ m/s. With one relaxation time, the current's spin polarisation is 20%, in favour of the majority spin.", "The remaining notes are on the crystal's structure and ground state.", "The magnetic order is undecided, since the lowest states are too close to rank with confidence. DFT often gives a metal weak moments, outside its 4f shells, that the real one lacks, so this one's may not be real."]}, "run_times": {"this_property": ["Our DFT code, r²SCAN single point with band energies, 5 runs (6 atoms, 800 k-points, spin-polarised): from 15 s (bands at 120 k-points) to 22 s (bands at 48 k-points) on 16 vCPUs, summing to 92 s.", "BoltzTraP2, band interpolation and Boltzmann transport, 3 runs (6 atoms, 9 bands): from 3 s (48 irreducible k-points) to 6 s (288 irreducible k-points) on 4 vCPUs (Intel Xeon), summing to 13 s.", "Together these used 25 vCPU-minutes."]}}